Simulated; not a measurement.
{"formula": "Ba5SrTe6", "space_group": "C2/m", "property": "relaxed structure and formation energy", "method": {"name": "r²SCAN+rVV10", "program": "dft", "known_error": "On compounds with a large volume per atom in our tests, it missed measured formation enthalpies by 0.06 eV per atom and volumes by 1.7% on average. Its competing phases and elements may have used any of our builds. Put on one zero, their energies agreed within 0.13 meV per atom in nine of ten, but about one magnetic run in fifty ended in another state."}, "notes": ["A learned potential took the relaxation's first steps, and DFT finished it. No distortion of lower symmetry was looked for, except any that an order of spins or orbitals brings, so the crystal may be unstable against one.", "The values with spin–orbit coupling rest on a further run, with no atom moved. All the others leave it out.", "The hull is built from a list of measured and predicted phases of these elements, in the same method. Most of those were relaxed by a learned potential and then loosely by DFT, which in a few left the potential's cell as it was.", "A label such as Ba1 counts that element's sites, in the structure's order.", "The formation energy is relative to bcc Ba, fcc Sr (ferromagnetic in r²SCAN+rVV10, unlike the real metal; the moments lower that metal by about 8 meV per Sr atom) and trigonal Te.", "Our list of phases has no other structure of this formula, so none was compared.", "The gap in r²SCAN+rVV10 is typically 20 to 30% too narrow, by our tests.", "With spin–orbit coupling a gap in r²SCAN+rVV10 is usually too narrow, so it needn't be nearer the real one than the gap without."], "structure": {"cell": {"a": 8.526, "b": 14.764, "c": 8.524, "beta": 109.49}, "sites": [["Ba", "2a", 0, 0, 0], ["Ba", "4g", 0, 0.3319, 0], ["Ba", "4h", 0, 0.1662, 0.5], ["Sr", "2d", 0, 0.5, 0.5], ["Te", "4i", 0.2563, 0, 0.7464], ["Te", "8j", 0.2447, 0.337, 0.7453]], "relaxed_in": "r²SCAN+rVV10", "before_relaxation": {"source": "a calculated one from the Alexandria database", "space_group": "C2/m", "cell": {"a": 8.612, "b": 14.911, "c": 8.61, "beta": 109.51}, "sites": [["Ba", "2a", 0, 0, 0], ["Ba", "4g", 0, 0.3323, 0], ["Ba", "4h", 0, 0.1664, 0.5], ["Sr", "2d", 0, 0.5, 0.5], ["Te", "4i", 0.2562, 0, 0.7459], ["Te", "8j", 0.2446, 0.337, 0.7453]]}}, "values": {"formation_energy_eV_per_atom": -2.095, "energy_above_hull_meV_per_atom": 6, "cohesive_energy_eV_per_atom": 4.44, "band_gap_eV": 1.93, "gap_is_direct": false, "least_direct_gap_eV": 2.32, "density_g_per_cm3": 5.06, "volume_Å3_per_atom": 42.14, "magnetic_order": "none", "formation_energy_with_spin_orbit_eV_per_atom": -2.089, "band_gap_with_spin_orbit_eV": 1.66, "least_direct_gap_with_spin_orbit_eV": 2.07, "dimensions_of_bonding": 3, "is_polar": false, "nearest_neighbours_Å": {"Sr–Te": 3.41, "Ba–Te": 3.48}, "neighbours": {"Ba1": "6 Te (4 at 3.48 and 2 at 3.55 Å) [BaTe₆ octahedron]", "Ba2": "6 Te (2 at 3.48, 2 at 3.49 and 2 at 3.54 Å) [BaTe₆ octahedron]", "Ba3": "6 Te at 3.49 Å [BaTe₆ octahedron]", "Sr": "6 Te at 3.41 Å [SrTe₆ octahedron]", "Te1": "1 Sr at 3.41 Å and 5 Ba (4 at 3.49 and 1 at 3.55 Å)", "Te2": "1 Sr at 3.41 Å and 5 Ba (2 at 3.48, 2 at 3.49 and 1 at 3.54 Å)"}, "lowest_mixture_of_other_formulas": [{"formula": "BaTe", "space_group": "Fm-3m", "share_of_atoms": 0.833, "formation_energy_eV_per_atom": -2.114, "structure_is_from": "the Materials Project"}, {"formula": "SrTe", "space_group": "Fm-3m", "share_of_atoms": 0.167, "formation_energy_eV_per_atom": -2.04, "structure_is_from": "the Materials Project"}], "energy_above_that_mixture_meV_per_atom": 6}, "notes_on_the_results": {"notes": ["Through their 6 Te, Ba1 and Ba2 each share edges with 10 Ba and 2 Sr, and corners with 4 Ba (Ba–Te–Ba 177 to 178°) and 2 Sr. Through its 6 Te, Ba3 shares edges with 9 Ba and 3 Sr, and corners with 6 Ba (Ba–Te–Ba 177 to 178°). Through its 6 Te, Sr shares edges with 12 Ba, and corners with 6 Ba.", "The relaxed crystal is itself among the listed phases, one from Alexandria.", "No moments survive from a start with parallel spins.", "The band gap is indirect, from Γ to the zone-boundary point k = (0.5, 0.5, −0.5). The least direct gap lies at a point near k = (0, 0.86, 0). Here k is in the reciprocal axes of the conventional cell."]}, "run_times": {"relaxation_and_ground_state": ["The learned potential PET-MAD, first guess at the structure, which DFT may not use (12 atoms): 13 s on 4 vCPUs (Intel Xeon).", "r²SCAN+rVV10 single point, 2 runs (12 atoms): 10 s (18 k-points) and 16 s (3×3×3 k-mesh, spin-polarised) on 4 vCPUs (AMD EPYC).", "r²SCAN+rVV10 relaxation, 2 runs (12 atoms): 12 s (3×3×3 k-mesh, 4 steps) and 12 s (100 k-points, 2 steps) on 16 vCPUs (AMD EPYC).", "r²SCAN+rVV10 single point with band energies, 3 runs (12 atoms, 3×3×3 k-mesh): from 11 s (bands at 47 k-points) to 17 s (bands at 75 k-points) on 16 vCPUs (AMD EPYC), summing to 43 s.", "r²SCAN+rVV10+SOC single point with band energies, 2 runs (12 atoms, 18 k-points): 22 s (bands at 12 k-points) and 25 s (with a search for the band edges over many further k-points) on 16 vCPUs (AMD EPYC).", "Together these used 33 vCPU-minutes."]}}